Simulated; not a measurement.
{"formula": "Cu2CdGeTe4", "space_group": "I-42m", "property": "point defect", "of": {"defect": "Ni on Cu's site"}, "method": {"name": "DD-RSH-CAM supercell at one k-point, with the atoms held where r²SCAN+rVV10 left them after a search in PBEsol, and corrected for its size", "program": "VASP 6.6.1, with our DFT code for the band gap and the permittivities, and pydefect 0.10.1 for the correction", "known_error": "Only four levels of V to Ni in semiconductors were checked, which were 0.5 eV from measured ones on average and up to 1.2."}, "notes": ["Those differ slightly, which adds to the error of any difference between the runs, and can by itself fail a check.", "Where Ni has a partly filled d or f shell, its levels are less sure, since its structures and spins are r²SCAN's, and a hybrid too can misplace such a shell.", "Only the nearest neighbours are listed, so longer bonds may be left out.", "The remaining notes are on the crystal's structure and ground state.", "r²SCAN+rVV10 puts Cu's and Ag's filled d levels too high, so such a compound's gap is typically 0.6 to 1.1 eV too narrow, and can close.", "With spin–orbit coupling a gap in r²SCAN+rVV10 is usually too narrow, so it needn't be nearer the real one than the gap without."], "caution": "Some of these results are doubtful; see the notes after them.", "structure": {"cell": {"a": 6.151, "c": 11.914}, "sites": [["Cu", "4d", 0, 0.5, 0.25], ["Cd", "2a", 0, 0, 0], ["Ge", "2b", 0, 0, 0.5], ["Te", "8i", 0.2359, 0.2359, 0.3623]], "relaxed_in": "r²SCAN+rVV10", "starting_structure": "a calculated one from the Materials Project"}, "values": {"host_band_gap_eV": 0.81, "stable_charges": [1, 0], "further_charges_may_be_stable": true, "transition_levels": [{"charges": "+1/0", "above_valence_band_eV": null, "below_conduction_band_eV": null}]}, "ground_state": {"method": "r²SCAN+rVV10", "program": "our DFT code", "energy_above_hull_meV_per_atom": 13, "magnetic_order": "none"}, "notes_on_the_results": {"notes": ["Charges from +3 to −1 were calculated, in a supercell of 48 atoms whose images lie 11.4 Å apart. There, at one mean-value k-point, away from Γ, VASP relaxed 22 defect structures with PBEsol, and then, with r²SCAN+rVV10, the best at each charge that the defect held. A relaxation stops, often at its first step in the second functional, once it is predicted to gain under 4 meV more in the first or 8 meV in the second, and that gain is counted. One that runs out of steps may have up to 50 meV left. The size correction (after Kumagai and Oba) uses a static permittivity of 13.0 to 13.9 by axis, from our DFT code's perturbation theory with r²SCAN. That functional gives this crystal a direct gap of only 0.22 eV, so the permittivity is a rough one, from a coarse k-mesh that avoids the points of high symmetry.", "VASP then ran DD-RSH-CAM on three of the defect's structures and on the perfect cell, with the atoms held. Those are the states that were stable in r²SCAN or might become so, and the hybrid hasn't tested any other charge. The valence-band top is the perfect cell's highest level, moved by r²SCAN's step from its k-point to the true top, and the gap of 0.8 eV is DD-RSH-CAM's by our DFT code. Spin–orbit coupling is left out, and may narrow that gap by up to a few tenths of an eV. DD-RSH-CAM's share of exact exchange falls from 100% at short range to 7% at long range, which is the inverse of the crystal's electronic permittivity, and is half way between at 0.4 Å. In our tests DD-RSH-CAM gives Cu₂O its measured gap, but makes those of CuCl, CuBr and CuI 0.5 to 0.8 eV too wide.", "As the Fermi level rises through the gap, the defect's charge goes from +1 to 0. (+1/0) isn't settled: at a charge of 0, a further electron may well be held like the one before it, but this method can't show by how much. It isn't known whether the defect can turn negative.", "Counting from the valence-band top, the study from r²SCAN+rVV10's energies, in HSE06's gap of 0.7 eV, has (+1/0) at 0.29 eV. That puts (+1/0) 0.40 eV below HSE06's conduction-band bottom. Not all of that study's levels are settled.", "At a charge of +1, with two unpaired electrons and 93% of the atoms' spin on one Ni, it has 4 Te at 2.52 Å, where Cu had 4 Te at 2.56 Å.", "At a charge of +1, DD-RSH-CAM leaves a force of 0.9 eV/Å, net of any in the perfect cell, on an atom, so that state might gain up to some tenths of an eV by relaxing.", "These further numbers aren't settled. By DD-RSH-CAM's own states, at +1, 0 and −1, (+1/0) lies 0.01 eV inside the conduction band."]}, "run_times": {"this_property": ["Our DFT code, r²SCAN DFPT permittivity and Born charges with their ground state (8 atoms, 200 k-points, 10×10×10 k-mesh for the density and further k-points of its own for the field's response): 52 s on 16 vCPUs (AMD EPYC).", "Our DFT code, RPA@r²SCAN dielectric matrix at one q-point with its ground state (8 atoms, 4 k-points, 940 empty bands, 150 eV screening cutoff): 16 s on 16 vCPUs (AMD EPYC).", "Our DFT code, DD-RSH-CAM single point, 2 runs (8 atoms, 75 k-points): 53 s each on 16 vCPUs (AMD EPYC).", "Our DFT code, DD-RSH-CAM's screened stand-in single point with band energies, 2 runs (8 atoms, 75 k-points): 64 s (bands at 1 k-point) and 87 s (bands at 3 k-points) on 16 vCPUs (AMD EPYC).", "Our DFT code, r²SCAN single point, 2 runs (8 atoms): 18 s (75 k-points) and 19 s (200 k-points) on 4 vCPUs (Intel Xeon).", "Our DFT code, r²SCAN single point with band energies, 5 runs (8 atoms): from 10 s (5×5×5 k-mesh, bands at 7 k-points) to 24 s (75 k-points, bands at 4 k-points) on 4 vCPUs, summing to 88 s.", "Our DFT code, HSE06 single point with band energies, 2 runs (8 atoms, 75 k-points): 49 s (bands at 3 k-points) and 61 s (bands at 1 k-point) on 16 vCPUs.", "Our DFT code, HSE06 single point (8 atoms, 75 k-points): 29 s on 16 vCPUs (AMD EPYC).", "Our DFT code, r²SCAN DFPT permittivity and Born charges with their ground state (8 atoms, 32 k-points): 5.6 min on 4 vCPUs (AMD EPYC 9R45).", "Our DFT code, r²SCAN DFPT Γ-point phonons with their ground state (8 atoms, 32 k-points): 66 min on 4 vCPUs (AMD EPYC 7R43).", "pydefect, finite-size charge corrections, 26 runs: 2 to 3 s each on 4 vCPUs, summing to 62 s.", "Its runs, timed or not, include those on the perfect crystal, and the semilocal search for the defect's structures."]}}